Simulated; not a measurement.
{"formula": "TlLa2NiO6", "space_group": "P2_1/c", "property": "effective masses", "method": {"name": "r²SCAN+U without spin–orbit coupling or phonons, as the bare bands' conductivity masses, averaged over each edge's carriers at 300 K", "program": "The DFT code and BoltzTraP2 26.3.1", "known_error": "We have no test on magnets, whose masses depend strongly on the functional and the U."}, "notes": ["A carrier's mass is the harmonic mean over directions.", "The distance to the next band is the least at one k-point, among the states within 0.1 eV of the edge.", "A density-of-states mass is that of one band with both spins which would hold as many carriers.", "Spin–orbit coupling on its heavy atoms can change the masses markedly.", "The moments are held in their order, which a real crystal may have lost at 300 K. Another order, even of nearly the same energy, can halve or double a heavy mass.", "These masses can depend strongly on the U, and with the same U two codes differed by a quarter in one of our tests. Real carriers in such a crystal may hop as small polarons, which are left out.", "Coordinates of k are in the reciprocal axes of the conventional cell.", "The remaining notes are on the crystal's structure and ground state.", "In our tests on oxides, the gap in r²SCAN with a U missed measured ones by 0.5 eV on average, and was about as often too wide as too narrow.", "r²SCAN+U can choose the wrong magnetic order, or give one to a crystal that really has none."], "caution": "Some of these results are doubtful; see the notes after them.", "values": {"electron_mass_mₑ": 1.4, "electron_masses_by_direction_mₑ": {"along b": 0.64, "at 6° from a": 2.3, "at 6° from the normal to the ab plane": 8.2}, "electron_density_of_states_mass_mₑ": 3.0, "effective_density_of_conduction_states_at_300_K_per_cm3": 1.3e+20, "conduction_bottom_at": "zone-boundary point k = (0, 0.5, 0)", "distance_to_the_next_conduction_band_of_its_spin_eV": 0.0, "distance_to_the_conduction_bottom_of_the_other_spin_eV": 1.15, "hole_mass_mₑ": 1.2, "hole_masses_by_direction_mₑ": {"at 20° from the normal to the ab plane": 0.61, "at 20° from a": 2.2, "along b": 2.2}, "hole_density_of_states_mass_mₑ": 0.97, "effective_density_of_valence_states_at_300_K_per_cm3": 2.4e+19, "valence_top_at": "Γ", "distance_to_the_next_valence_band_of_its_spin_eV": 0.65, "distance_to_the_valence_top_of_the_other_spin_eV": 0.72}, "structure": {"cell": {"a": 5.675, "b": 5.733, "c": 9.756, "beta": 122.04}, "sites": [["Tl", "2a", 0, 0, 0], ["La", "4e", 0.2752, 0.0493, 0.7569], ["Ni", "2d", 0.5, 0, 0.5], ["O", "4e", 0.1474, 0.0323, 0.254], ["O", "4e", 0.2949, 0.6905, 0.0612], ["O", "4e", 0.3739, 0.2267, 0.0569]], "relaxed_in": "r²SCAN+U (U = 2.4 eV on Ni)", "starting_structure": "a calculated one from the Alexandria database"}, "ground_state": {"method": "r²SCAN+U", "program": "dft", "energy_above_hull_meV_per_atom": 75, "magnetic_order": "ferromagnetic"}, "notes_on_the_results": {"notes": ["Two bands of one spin meet at the conduction bottom, to within 5 meV.", "HSE06 puts the conduction bottom near k = (0.48, 0.44, −0.01), so the electrons' masses may differ from these.", "The gap of these bands, 0.44 eV, is well under HSE06's, 1.55, but HSE06 can overstate the gaps of such compounds, so either may be the nearer.", "The real crystal may be a metal, without these band edges.", "The remaining notes are on the crystal's structure and ground state.", "The gap depends on the magnetic order: on the k-points of the final runs in r²SCAN+U, an order with opposed spins at +6.9 meV per Ni has a gap about 0.4 eV wider than the given order's."]}, "run_times": {"this_property": ["r²SCAN+U single point with band energies, 6 runs (20 atoms, 192 k-points, spin-polarised): from 31 s (bands at 33 k-points) to 76 s (bands at 320 k-points) on 16 vCPUs (Intel Xeon), summing to 5.7 min.", "BoltzTraP2, band interpolation and Boltzmann transport (20 atoms, 4 bands, 609 irreducible k-points): 19 s on 4 vCPUs (AMD EPYC).", "Together these used 93 vCPU-minutes."]}}